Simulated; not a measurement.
{"material": "amorphous Hf₅₆La₂₇Si₁₇ oxynitride with 34% N", "nominal_atomic_percent": {"Hf": 21.59, "La": 10.41, "N": 20.89, "O": 40.56, "Si": 6.55}, "how_its_cells_were_made": "The learned potential PET-MAD-S 1.6 cooled 6 melts of about 99 atoms (starting temperature 4400 to 4500 K) at 96 to 99 K/ps, with its pressure corrected to DFT's, to 45% of their starting temperature, and then to 300 K in a few ps. VASP, in r²SCAN+rVV10 without spin, then relaxed each glass's atoms and volume at 0 K. Springs kept the hot anions from pairing. So fast a quench leaves more disorder than a real glass has, and the composition may really crystallise or unmix.", "cell": "Number 3 of 6. One cell's values scatter about the glass's.", "atoms_in_the_cell": {"Hf": 21, "La": 10, "N": 20, "O": 39, "Si": 6}, "structure": {"method": "A learned potential's quench, last relaxed in r²SCAN+rVV10 by our DFT code.", "cubic_cell_side_angstrom": 10.984, "positions_angstrom": {"Hf": [[10.55, 2.89, 6.22], [6.66, 4.19, 10.94], [1.71, 7.95, 2.02], [3.38, 10.68, 2.95], [7.96, 7.21, 0.24], [9.21, 10.06, 1.09], [2.76, 5.46, 0.04], [3.35, 1.47, 9.39], [6.72, 1.09, 10.23], [3.93, 2.92, 1.24], [0.14, 7.75, 9.92], [8.13, 9.21, 5.85], [5.72, 0.18, 7.58], [1.32, 10.98, 0.33], [4.05, 8.22, 4.85], [5.16, 5.97, 2.31], [6.71, 9.01, 2.8], [9.99, 7.75, 3.2], [4.54, 4.08, 8.5], [2.6, 1.66, 6.23], [8.13, 1.16, 4.8]], "La": [[7.62, 3.37, 7.64], [10.22, 6.51, 6.6], [6.0, 6.98, 7.53], [10.51, 3.22, 10.14], [4.45, 8.62, 10.72], [2.11, 4.86, 3.67], [0.48, 10.53, 4.51], [10.42, 0.05, 8.25], [5.36, 3.31, 4.76], [9.16, 4.07, 3.26]], "N": [[2.44, 8.91, 3.82], [5.59, 2.26, 8.74], [5.86, 7.74, 1.35], [2.7, 3.11, 7.84], [7.05, 10.89, 1.33], [3.73, 7.91, 6.87], [1.74, 7.3, 10.98], [0.49, 6.53, 2.87], [8.8, 8.38, 7.66], [10.87, 4.41, 7.56], [7.58, 10.78, 8.86], [5.98, 2.39, 0.79], [8.66, 3.01, 5.47], [10.97, 9.3, 2.05], [4.83, 4.98, 0.47], [0.67, 1.14, 6.33], [6.82, 7.8, 4.67], [8.44, 8.2, 1.93], [10.32, 0.8, 0.57], [9.14, 9.01, 10.36]], "O": [[7.69, 5.33, 1.16], [2.2, 4.04, 1.35], [9.63, 6.36, 10.35], [1.27, 0.93, 2.38], [6.7, 5.17, 3.82], [1.4, 4.77, 9.58], [4.78, 1.24, 2.7], [4.98, 9.71, 3.65], [10.57, 3.14, 1.67], [9.87, 1.24, 3.41], [9.03, 6.19, 4.28], [3.26, 6.52, 1.87], [7.87, 10.25, 4.0], [8.02, 2.81, 10.08], [4.4, 4.05, 2.87], [2.2, 5.56, 6.95], [4.21, 6.41, 4.2], [3.56, 3.3, 10.22], [3.68, 6.26, 8.98], [7.72, 5.8, 6.35], [2.85, 9.67, 1.18], [6.78, 8.12, 9.58], [5.35, 4.52, 6.77], [2.76, 0.41, 4.66], [9.14, 10.96, 6.11], [1.31, 1.25, 9.61], [6.45, 1.33, 6.05], [3.11, 1.12, 0.46], [3.11, 3.14, 5.02], [6.26, 9.46, 6.75], [0.12, 4.01, 4.64], [0.79, 9.7, 9.89], [9.68, 2.15, 8.13], [7.17, 2.09, 3.21], [3.71, 0.5, 7.48], [4.92, 10.88, 9.71], [6.46, 5.07, 9.12], [1.14, 7.48, 8.13], [10.06, 8.53, 5.09]], "Si": [[1.54, 4.38, 7.97], [7.45, 6.25, 4.78], [8.05, 9.13, 9.03], [2.69, 6.94, 7.73], [10.75, 1.57, 2.05], [6.32, 1.3, 2.04]]}}, "density": {"method": "The volume that VASP's r²SCAN+rVV10 gave after the learned potential's quench.", "known_error": "It was 4% from the measured density (root mean square) in 45 oxide glasses and dense films.", "g_per_cm3": 7.78}, "thermal_conductivity": {"method": "Calculated by the harmonic theory of Allen and Feldman, in r²SCAN+rVV10 without spin, by our plane-wave PAW DFT code. That relaxed the cell's atoms again at its volume, to 0.003 eV/Å, and found its force constants by perturbation theory, at 500 eV and Γ. They were interpolated to 4×4×4 wavevectors, with the long-ranged forces of the Born charges. A mode's diffusivity sums its couplings to the others by the heat flux, and we gave that sum's delta function a Gaussian's standard deviation of 1.1 meV, which is four spacings of the lower half of the modes. The modes have Bose–Einstein statistics, and the structure is frozen at every temperature. Anharmonicity, the long free paths of sound waves, any electrons' heat and a film's interfaces are left out.", "known_error": "It usually reads low, and it failed its check on films. For about 55 bulk oxide glasses at room temperature, it gave a median 0.8 of the measured value, and 0.65 to 1.1 for eight in ten. About a quarter of those were measured as diffusivities, which we multiplied by our own heat capacities. For 19 oxide and nitride films the median was 0.8 too, but that range was 0.5 to 1.6, and it predicted the changes between one laboratory's films no better than assuming none. In–Zn and In–Ga–Zn oxides read 0.45 to 0.75, and no oxide of Hf or Zr could be checked. Other temperatures are nearly unchecked, and the cold values can be much lower still, as Si₃N₄'s was at 100 K.", "at_300_k_w_per_m_k": 0.711, "along_x_y_and_z_at_300_k_w_per_m_k": [0.733, 0.69, 0.711], "by_temperature_w_per_m_k": {"100 K": 0.371, "150 K": 0.496, "200 K": 0.591, "250 K": 0.661, "300 K": 0.711, "400 K": 0.776, "500 K": 0.812, "600 K": 0.835}}, "dielectric_response": {"method": "Perturbation theory in r²SCAN+rVV10 by our DFT code, on a shifted 2×2×2 mesh, with the ions' part from the harmonic modes at Γ. One soft mode can dominate that part in a cell.", "known_error": "These weren't themselves checked against measurements. In 356 oxide cells both constants were a median 2% above those of a method in VASP, whose static constant erred by about 25% against measured oxides. That one was 1.6 to 1.8 times too high for five of nine films with much La or Zr, and only 0.4 to 0.6 of the four highest measured constants, those of Nb₂O₅, SrTa₂O₆, LaLuO₃ and a bismuth borate.", "electronic_dielectric_constant": 4.96, "static_dielectric_constant": 23.9, "mean_born_charges_e": {"Hf": 4.66, "La": 4.3, "N": -3.08, "O": -2.54, "Si": 3.31}}, "run_times": ["r²SCAN+rVV10 relaxation, perturbation theory with a field and Allen–Feldman sums in our DFT code (96 atoms): 797 s on 16 vCPUs (AMD EPYC)."]}